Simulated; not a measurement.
{"formula": "V17Mn3Si12", "space_group": "Amm2", "property": "Bader charges", "method": {"name": "r²SCAN, with Bader's analysis of the density", "program": "our DFT code", "known_error": "In our tests on over 100 crystals, our DFT code's and VASP's mean charges of an element differed by 0.01 e in the median, and by about 0.3 e at most, in perchlorates, where our DFT code's match a calculation with all the electrons."}, "notes": ["Sites are numbered by element in the order of the structure's list, and are given only where an element's atoms differ by 0.05 e or more.", "A Bader charge is not an oxidation state: in a salt it's usually smaller, and in an alloy it also counts how the atoms share the space.", "Our own script averages the atoms' charges, and gives any maximum of the density on a bond between two like atoms of a non-metal or metalloid to those atoms.", "Electrons between the atoms, as in an electride, count as an atom's unless the density has a maximum there.", "The remaining notes are on the crystal's structure and ground state.", "r²SCAN can give a metal moments that are too large, or that the real one lacks, and can choose the wrong order."], "structure": {"cell": {"a": 13.14, "b": 13.142, "c": 4.702}, "sites": [["V", "2a", 0, 0, 0], ["V", "8f", 0.1001, 0.1758, 0.2484], ["V", "8f", 0.177, 0.0994, 0.7527], ["V", "8f", 0.3237, 0.0999, 0.2511], ["V", "8f", 0.4008, 0.1775, 0.7521], ["Mn", "2a", 0, 0, 0.5002], ["Mn", "2b", 0.5, 0, 0.5017], ["Mn", "2b", 0.5, 0, 1.0019], ["Si", "4c", 0.1648, 0, 0.2538], ["Si", "4c", 0.3389, 0, 0.7523], ["Si", "4d", 0, 0.1648, 0.7456], ["Si", "4e", 0.5, 0.1606, 0.252], ["Si", "8f", 0.2503, 0.2497, 0.5011]], "relaxed_in": "r²SCAN", "starting_structure": "a calculated one from the Materials Project"}, "values": {"mean_charges_e": {"V": 0.81, "Mn": 0.08, "Si": -1.17}, "charges_of_unlike_sites_e": {"Mn1": -0.07, "Mn2": 0.15, "Mn3": 0.15, "Si1": -1.23, "Si2": -1.14, "Si3": -1.23, "Si4": -1.15, "Si5": -1.13}, "mean_basin_volumes_Å3": {"V": 10.4, "Mn": 11.5, "Si": 16.2}}, "ground_state": {"method": "r²SCAN", "program": "our DFT code", "energy_above_hull_meV_per_atom": 6, "magnetic_order": "ferrimagnetic"}, "run_times": {"this_property": ["Our DFT code, r²SCAN single point with Bader charges (32 atoms, 288 k-points, spin-polarised): 8.3 min on 16 vCPUs (Intel Xeon)."]}}